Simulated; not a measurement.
{"property": "how strain changes a hop's barrier", "host": "monoclinic ZrO2", "formula": "ZrO2", "defect": "an interstitial Ga", "symbol": "Ga_i", "method": "Plane-wave PAW DFT, in a supercell of 144 sites with one k-point away from Γ, Gaussian smearing of 0.01 eV and no symmetry, at 0 K and without vibrations, dispersion or spin–orbit coupling. The starts are the lowest form and the highest saddle of the lowest path for long-range travel that a search with elastic bands had found in r²SCAN, without strain and with an older build. r²SCAN relaxed the atoms to 0.005 eV/Å without strain, and to 0.01 at each strain of the series. The saddle, to twice those forces, came from a minimum-mode search that tested its curvature and order once but not its ends, and was mostly followed by relaxations across that mode and our own Newton steps along it. HSE06 and PBEsol each moved the atoms again, without strain. Each method has its own lattice and elastic constants, and its cutoff's middle is 570 eV in r²SCAN, 510 eV in HSE06 and 510 eV in PBEsol. Each relaxed cell was searched for lower electronic states. A strained one starts from the unstrained structure and magnetic order, so another form may come lower under strain. Dipoles come from the stress less the perfect supercell's, averaged over the defect's own symmetry. Charged formation energies have Kumagai and Oba's correction, with r²SCAN's static permittivity and its slope in the strain. Their dipoles take the band edge's own slope, in place of the program's estimated offset. A barrier is a plain difference of energies.", "known_error": "This kind missed its check against measurements. The main methods missed five measured migration volumes, all small, by 93% of their mean size on average. Only one was in a host with a gap, germanium, where r²SCAN has the right sign but over twice the size. No saddle's anisotropy was checked. A migration volume can depend on the supercell's size, mostly in oxides and Ge. In r²SCAN a larger supercell changed 13 of 77 migration volumes by over 10% and 0.5 Å³, with a median of 19% among those. Ten of them were among the 32 in oxides, and two among the five in Ge.", "definitions": "Strain and stress are positive in tension. The conventional cell's a lies along x and its b in the plane of x and y, and tensors are listed as xx, yy, zz, yz, xz and xy. The elastic dipole is minus the formation energy's slope in the strain, with the atoms' chemical potentials fixed. The relaxation volume is that energy's slope in the pressure, where 1 Å³ is 6.24 meV/GPa. It's the crystal's change of volume at a fixed number of sites. An atom's listed neighbours are only its nearest, and may leave out bonds that are over about a tenth longer. A charged defect's values depend on where its electrons go, and have the Fermi level tied to the valence band's top unless they name the conduction band. Where a strain splits either edge, dipoles and slopes take its mean. The barrier is the saddle's energy over the lowest form's, which needn't lie beside it, and leaves out the defect's formation. The migration dipole is the saddle's less the mean over the lowest form's orientations, and a positive migration volume means that pressure raises the barrier. Under biaxial strain the crystal is a film on the named plane with a free face, and under uniaxial stress a bar along the named direction with free sides, both by linear elasticity.", "notes": ["Another saddle on the path lay within 0.15 eV of this one, and could become the highest under strain.", "Another path's top lay within 0.15 eV of this saddle, and could come lower under strain.", "This charge needn't be the stable one at a given Fermi level.", "Without strain, one such path runs only along one line, or any equivalent one, and the search found none as low that spreads further.", "At a biaxial strain of -2% in r²SCAN, the saddle may have changed its form, as an atom moved 0.51 Å and its energy is 51 meV lower than the stresses account for."], "host_crystal": {"space_group": "P2_1/c", "a_b_c_Å": {"r²SCAN": [5.153, 5.225, 5.33], "HSE06": [5.15, 5.197, 5.323], "PBEsol": [5.128, 5.211, 5.296]}, "β_in_r²SCAN_degrees": 99.4, "volume_per_atom_Å3": {"r²SCAN": 11.8, "HSE06": 11.71, "PBEsol": 11.63}, "bulk_modulus_GPa": {"r²SCAN": 176, "HSE06": 203, "PBEsol": 170}, "elastic_constants_in_r²SCAN_GPa": {"C11": 320, "C12": 175, "C13": 88, "C15": 48, "C22": 399, "C23": 166, "C25": -6, "C33": 248, "C35": 9, "C44": 86, "C46": -10, "C55": 89, "C66": 130}, "band_gap_eV": {"r²SCAN": 4.15, "HSE06": 5.3, "PBEsol": 3.59}, "gap_under_pressure_meV_per_GPa": {"r²SCAN": 0.8, "HSE06": -3.6, "PBEsol": 6.0}}, "lowest_form": {"charge": 1, "net_spin_μB": 0, "structure_in_r²SCAN": {"point_group_within_0.1_Å": "1", "in_words": "One Ga lies between the sites, with 2 O at 1.86 to 1.92 Å, 1 O at 2.11 Å and 1 Zr at 2.61 Å.", "nearest_atoms_Å": ["Ga 0.00 0.00 0.00", "O 1.22 -1.41 -0.04", "O 0.93 1.22 -1.14", "O -1.00 -1.02 -1.55", "Zr -0.99 0.50 2.37"]}, "Bader_charges_and_volumes_in_r²SCAN": "Ga +0.92 e and 10.7 Å³; the perfect host's O -1.34 e and 12.7 Å³; the perfect host's Zr +2.69 e and 10.0 Å³", "elastic_dipole_eV": {"r²SCAN": [13.2, 17.9, 12.2, 2.0, -4.6, -0.3], "HSE06": [14.0, 18.5, 13.7, 2.3, -4.9, -0.3], "PBEsol": [11.7, 16.8, 11.1, 1.7, -4.7, -0.5]}, "relaxation_volume_Å3": {"r²SCAN": 12.8, "HSE06": 12.1, "PBEsol": 12.3}, "relaxation_volume_with_the_Fermi_level_at_the_conduction_band_Å3": {"r²SCAN": 12.9, "HSE06": 11.6, "PBEsol": 13.3}}, "saddle": {"charge": 1, "net_spin_μB": 0, "structure_in_r²SCAN": {"point_group_within_0.1_Å": "1", "in_words": "One Ga lies between the sites, with 1 O at 1.84 Å and 2 O at 2.04 to 2.16 Å. One Zr lies between the sites, with 3 O at 1.95 to 2.07 Å, 2 O at 2.25 to 2.27 Å, 1 O at 2.49 Å and 1 Ga at 2.77 Å. A site of Zr, which in the perfect crystal has 7 neighbours at a mean 2.16 Å, is empty, with 3 O at 2.12 to 2.25 Å and 4 O at 2.45 to 2.56 Å from its middle. The host's other largest moves are O by 0.39 Å, O by 0.38 Å, O by 0.34 Å and O by 0.32 Å.", "nearest_atoms_Å": ["Ga 1.48 -0.09 -0.25", "Zr -1.12 0.18 0.67", "O 1.53 -1.39 -1.55", "O -2.12 1.09 -0.75", "O -1.52 -1.73 0.28", "O 3.13 0.99 -0.80", "O 0.23 1.62 1.29", "O 0.76 -1.26 1.42", "O -1.08 -0.76 -2.44", "O -1.84 -0.60 2.65", "O -2.39 1.70 1.77", "O 0.97 1.58 -1.82"]}, "Bader_charges_and_volumes_in_r²SCAN": "Ga +0.93 e and 11.7 Å³; Zr +2.48 e and 10.9 Å³", "elastic_dipole_eV": {"r²SCAN": [14.4, 31.1, 30.0, 0.3, -3.2, -3.9], "HSE06": [14.7, 31.6, 32.7, 0.5, -3.9, -3.6], "PBEsol": [14.8, 30.2, 28.5, 0.0, -2.7, -3.5]}, "relaxation_volume_Å3": {"r²SCAN": 22.1, "HSE06": 20.6, "PBEsol": 22.2}, "relaxation_volume_with_the_Fermi_level_at_the_conduction_band_Å3": {"r²SCAN": 22.3, "HSE06": 20.0, "PBEsol": 23.1}}, "hop": {"largest_moves_between_its_ends": "Ga by (2.1, -0.1, 1.4) Å", "barrier_eV": {"r²SCAN": 2.66, "HSE06": 2.68, "PBEsol": 2.56}, "migration_dipole_eV": {"r²SCAN": [1.3, 13.1, 17.8, 0.3, 1.4, -3.9], "HSE06": [0.7, 13.0, 19.0, 0.5, 0.9, -3.6], "PBEsol": [3.2, 13.4, 17.5, 0.0, 2.0, -3.5]}, "migration_volume_Å3": {"r²SCAN": 9.3, "HSE06": 8.5, "PBEsol": 9.9}, "slopes_of_the_barrier": {"meV_per_%_of_biaxial_strain": {"(0 0 1)": {"r²SCAN": 40, "HSE06": 46, "PBEsol": 11}}, "meV_per_%_of_strain_under_uniaxial_stress": {"[1 0 0]": {"r²SCAN": 60, "HSE06": 75, "PBEsol": 47}}}, "classical_rates_with_an_assumed_prefactor_of_1e13_per_s": {"at_400_°C": {"log10_of_hops_per_s": {"r²SCAN": -6.9, "HSE06": -7.0, "PBEsol": -6.2}, "factor_at_1_GPa_of_pressure": {"r²SCAN": 0.37, "HSE06": 0.4, "PBEsol": 0.35}, "range_of_the_methods_in_decades": 0.9}}}, "agreement_of_the_methods": "Each of the defect's volumes and slopes has 3 methods. Of the 7 that aren't close to zero, they agree on every sign, and their range is a median 13% of the largest size.", "series_in_r²SCAN": {"hydrostatic_pressure": {"volume_change_%": [-1.5, 0.0, 1.5], "pressure_GPa": [2.44, 0.0, -2.84], "lowest_form": {"mean_distance_from_Ga_to_its_2_nearest_O_Å": [1.884, 1.888, 1.892]}, "saddle": {"mean_distance_from_Ga_to_its_2_nearest_O_Å": [1.921, 1.941, 1.959]}, "barrier_eV": [2.819, 2.663, 2.51]}, "biaxial_strain_on_(0 0 1)": {"strain_%": [-2.0, -1.0, 0.0, 1.0, 2.0], "stress_GPa": [-7.99, -4.03, 0.0, 3.92, 7.67], "volume_change_per_unit_strain": 0.99, "lowest_form": {"mean_distance_from_Ga_to_its_2_nearest_O_Å": [1.89, 1.888, 1.888, 1.888, 1.888]}, "saddle": {"mean_distance_from_Ga_to_its_2_nearest_O_Å": [1.905, 1.934, 1.941, 1.943, 1.944]}, "barrier_eV": [2.361, 2.594, 2.663, 2.678, 2.655]}, "uniaxial_stress_along_[1 0 0]": {"strain_%": [-1.0, 0.0, 1.0], "stress_GPa": [-2.08, 0.0, 2.22], "volume_change_per_unit_strain": 0.52, "lowest_form": {"mean_distance_from_Ga_to_its_2_nearest_O_Å": [1.888, 1.888, 1.887]}, "saddle": {"mean_distance_from_Ga_to_its_2_nearest_O_Å": [1.93, 1.941, 1.953]}, "barrier_eV": [2.6, 2.663, 2.719]}}, "run_times": ["r²SCAN relaxation and search for lower states of the perfect supercell, in the DFT code (144 atoms): 147 s on 8 vCPUs (AMD EPYC).", "r²SCAN relaxation and search for lower states, in the DFT code (145 atoms): 455 s on 8 vCPUs (Intel Xeon).", "r²SCAN relaxations and searches for lower states under strain of the perfect supercell, in the DFT code, 3 runs (144 atoms): 333 to 593 s each on 8 vCPUs (AMD EPYC).", "r²SCAN relaxations and searches for lower states under strain, in the DFT code (145 atoms): 3,619 s on 8 vCPUs (Intel Xeon).", "r²SCAN saddle search and search for lower states, in the DFT code (145 atoms): 2,181 s on 8 vCPUs (Intel Xeon).", "r²SCAN saddle searches and searches for lower states under strain, in the DFT code (145 atoms): 11,957 s on 8 vCPUs (Intel Xeon).", "HSE06 relaxation and search for lower states of the perfect supercell, in the DFT code (144 atoms): 37 s on one H200.", "HSE06 relaxation and search for lower states, in the DFT code (145 atoms): 36 s on one H100.", "HSE06 saddle search and search for lower states, in the DFT code (145 atoms): 52 s on one H100.", "PBEsol relaxation and search for lower states of the perfect supercell, in the DFT code (144 atoms): 89 s on 8 vCPUs (AMD EPYC).", "PBEsol relaxation and search for lower states, in the DFT code (145 atoms): 469 s on 8 vCPUs (Intel Xeon).", "PBEsol saddle search and search for lower states, in the DFT code (145 atoms): 356 s on 8 vCPUs (Intel Xeon)."]}